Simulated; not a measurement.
{"fragment": "Si", "formula": "Si", "covered_by": "Br*, 7 in the cell, or 6.2 a nm²", "face": "Mo(110)", "about": "Part of a network of reactions for the thermal atomic layer deposition of Mo on itself. The slab was cut from the crystal at rev-vdW-DF2's lattice (a = 3.149 Å), and is 6.7 Å thick, with its lowest 50% of atoms held. In rev-vdW-DF2's tests of this slab with Cl, CO and an adatom, a finer k-mesh than the energies' moved an energy of adsorption by up to 0.03 eV (1.5%), a wider cell (where the site was the same) by 0.02 eV (0.8%), and more held layers by 0.02 eV (0.9%), where the percentages are of those energies' mean size. ", "method": "Plane-wave PAW DFT in our DFT code. rev-vdW-DF2 made the structures and vibrations, from starts that learned potentials proposed, and r²SCAN+rVV10, optB88-vdW and RPBE are single points on those structures. optB88-vdW is close kin to rev-vdW-DF2, so their agreement shows little. RPBE has no dispersion, so it binds large fragments too weakly, to the slab and to each other. A star marks what is adsorbed. Energies are electronic, with no zero-point energy unless they say so. PET-MAD ran with D3 dispersion. The slab is Mo64, with its lowest 32 atoms held, in a cell of 1.12 nm² by 22.5 Å, with a dipole correction. Its k-mesh is 2×2 shifted for structures and 3×3 for energies, which are extrapolated from a Gaussian smearing of 0.2 eV. Each energy had a search for lower electronic states. rev-vdW-DF2's also tested for a magnet, and the other methods have spin only where it found one. In a bond or a structure the slab's atoms are marked (s) and the layer's (l), and z is from the slab's highest atom under the layer alone. Atoms count as bonded within 1.22 times the sum of their covalent radii plus 0.1 Å, and hollows of different stacking aren't told apart. Wavenumbers are with the slab held still, so by the reduced mass the stretch of a bond to one of its atoms is too low, by up to about half where that atom is much the lighter. The layer is held still too, so the stretch of a heavy atom's bond to one of its light atoms can be several times too low. The layer's copies are spectators, and whatever the equation names is added to them. Every structure has that same count, which stay whole on the slab but are arranged anew, and its energy is taken against the layer alone, as its own search arranged it, which needn't be the lowest way. What is added can squeeze the spectators into the rest of a small cell, which can cost more than on a wide face at this coverage. Only a metal atom that is added, bare or in a complex, may bond to spectators, and not if one of its ligands is their like. Any other bond to one counts as another species, and so as another step. Whether such a layer would form, or last at a process's temperature, isn't tested here.", "the_layer_alone_in_rev-vdW-DF2": {"copies_by_their_bonds": {"Br to 3 Mo": 6, "Br to 4 Mo": 1}}, "known_errors": ["Against 9 binding energies of H, O and small molecules on Ru, Rh and Ir, derived from measurements, the mean absolute error was 0.33 eV (29% of the mean size) in rev-vdW-DF2, 0.49 (43%) in r²SCAN+rVV10, 0.33 (29%) in optB88-vdW and 0.29 (25%) in RPBE. In rev-vdW-DF2, all of them were too strong. RPBE's error is mostly that of NH₃ and two alkanes, which it binds too weakly or not at all. In rev-vdW-DF2, 7 differences between them of over 0.2 eV (0.61 on average) were 25% off, and 100% had the right sign. So rev-vdW-DF2 missed our pass mark (0.2 eV and 25%, with differences under 50% off and 85% right in sign). Trends between faces are barely tested. No measured case had a halogen, a precursor or a large ligand, or was on Mo or a compound.", "No measured case had B, Si, P, a bare cluster or a C–C scission, and the error in an energy of formation grows with each atom.", "That check is of clean faces. Among spectators only two values were checked, water's binding among O on Ru and CO's barrier to burning among O on Rh (with 0.44 of a layer, against the measured 0.5), and the mean absolute error was 0.18 eV (20% of the mean size) in rev-vdW-DF2, 0.33 (37%) in r²SCAN+rVV10, 0.18 (21%) in optB88-vdW and 0.27 (30%) in RPBE. These are too few for a pass.", "A lower arrangement may exist. A fragment that is no step's reactant has seldom had such a start.", "Of 161 random states and tops on covered faces, a search twice as long from another seed found one lower by over 0.1 eV for 29 (18%), by 1.12 eV at most, and only a higher one for 25. It found one for 1 of the 2 that had none.", "In 14 random cases with no spin in the narrower cells, VASP's r²SCAN+rVV10 gave the saddles' heights over their two ends within 0.008 eV of this program's on average (1.0% of their mean size), and 0.04 eV at worst."], "search": "The learned potential PET-MAD relaxed 56 starts, and then 32 changes to the lowest. Another learned potential relaxed the lowest again. DFT relaxed 2 of the proposed structures.", "reaction": "SiH4(g) → Si* + 2 H2(g)", "its_energy_eV": {"covered": {"rev-vdW-DF2": -0.55, "r²SCAN+rVV10": -0.48, "optB88-vdW": -0.42, "RPBE": -0.11, "range": "0.44 eV, 113% of their mean size (0.13 eV without RPBE)", "signs": "agree"}, "clean": {"rev-vdW-DF2": -1.16, "r²SCAN+rVV10": -1.19, "optB88-vdW": -1.05, "RPBE": -0.89}}, "rise_from_the_clean_face_eV": {"rev-vdW-DF2": 0.6, "r²SCAN+rVV10": 0.72, "optB88-vdW": 0.63, "RPBE": 0.78, "range": "0.18 eV, 26% of their mean size (0.12 eV without RPBE)", "signs": "agree"}, "in_rev-vdW-DF2": {"bonded": "Si to 4 Mo", "bonded_on_the_clean_face": "Si to 4 Mo", "bonds_to_the_slab_Å": {"Si1–Mo(s)": [2.48, 2.48, 2.6, 3.11]}, "bader_charge_e": -0.21, "work_function_eV": {"the_layer_alone": 4.38, "with_it": 4.49}, "wavenumbers_cm-1": "145 248 302", "to_the_nearest_spectators_Å": ["Si1–Br(l) 3.50", "Si1–Br(l) 3.50", "Si1–Br(l) 3.98"], "structure_Å": "Si1 0.00 0.00 1.73; Mo(s) 1.46 -1.03 -0.16; Mo(s) 0.63 1.57 -0.08; Mo(s) -1.27 -1.12 -0.08; Mo(s) -2.03 1.44 -0.13; Br(l) 0.78 3.40 2.00; Br(l) -2.95 -1.86 2.00; Br(l) -3.24 2.29 2.02"}, "run_times": ["a search for a fragment's layers with the learned potential PET-MAD (78 atoms): 1,186 s on 16 vCPUs (AMD EPYC).", "anneals by molecular dynamics, and relaxations with a learned potential, and not DFT (71 atoms): 87 s on one shared H100.", "relaxations with a learned potential, and not DFT, 2 runs (71 to 72 atoms): 1 to 2 s each on one shared H100.", "rev-vdW-DF2 relaxation of a slab in our DFT code, 6 runs (71 to 72 atoms): 37 to 215 s each on 16 vCPUs (AMD EPYC, Intel Xeon).", "rev-vdW-DF2 single point on a slab in our DFT code, with a search for lower electronic states, 3 runs (71 to 72 atoms): 21 to 254 s each on 16 vCPUs (AMD EPYC).", "a search for a fragment's poses with the learned potential PET-MAD (65 atoms): 43 s on 16 vCPUs (AMD EPYC).", "a search for a fragment's poses among spectators with the learned potential PET-MAD (72 atoms): 161 s on 16 vCPUs (AMD EPYC).", "r²SCAN+rVV10 single point on a slab in our DFT code, with a search for lower electronic states, 2 runs (71 to 72 atoms): 131 to 138 s each on 16 vCPUs (AMD EPYC).", "optB88-vdW single point on a slab in our DFT code, with a search for lower electronic states, 2 runs (71 to 72 atoms): 43 to 57 s each on 16 vCPUs (AMD EPYC, Intel Xeon).", "RPBE single point on a slab in our DFT code, with a search for lower electronic states, 2 runs (71 to 72 atoms): 32 to 43 s each on 16 vCPUs (AMD EPYC).", "rev-vdW-DF2 force constants of an adsorbate by finite differences in our DFT code (72 atoms): 120 s on 16 vCPUs (Intel Xeon)."]}